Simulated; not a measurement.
{"formula": "SrGa2As2", "space_group": "P2/m", "property": "point defect", "of": {"defect": "O on As's site", "site": ["As", "2n", 0.2594, 0.5, 0.5343]}, "method": {"name": "HSE06 supercell at one k-point, with the atoms held where r²SCAN left them after a search in PBEsol, and corrected for its size", "program": "VASP 6.6.1, with our DFT code for the band gap and the permittivities, our DFT code for the step to the valence-band top, and pydefect 0.10.1 for the correction", "known_error": "Twenty donors' levels were 0.13 eV from measured ones on average, but the eight deeper than 0.1 eV were 0.3 off and the worst 1.2. Any check of this hybrid's levels against measurement, here or in the notes, used r²SCAN's step from the supercell's highest filled level to the valence-band top. None was repeated with the hybrid's own step, which is used here. That step is calculated in our DFT code, and is taken to be the same in VASP."}, "notes": ["Only the nearest neighbours are listed, so longer bonds may be left out."], "caution": "Some of these results are doubtful; see the notes after them.", "structure": {"cell": {"a": 9.621, "b": 4.056, "c": 12.559, "beta": 95.84}, "sites": [["Sr", "1a", 0, 0, 0], ["Sr", "1g", 0.5, 0, 0.5], ["Sr", "2n", 0.2011, 0.5, 0.2758], ["Ga", "2m", 0.1077, 0, 0.5633], ["Ga", "2m", 0.4, 0, 0.0533], ["Ga", "2n", 0.196, 0.5, 0.8238], ["Ga", "2n", 0.3932, 0.5, 0.7198], ["As", "2m", 0.0522, 0, 0.7576], ["As", "2m", 0.4504, 0, 0.2536], ["As", "2n", 0.244, 0.5, 0.0236], ["As", "2n", 0.2594, 0.5, 0.5343]], "relaxed_in": "r²SCAN", "starting_structure": "a calculated one from the Materials Project"}, "values": {"host_band_gap_eV": 0.83, "stable_charges": null, "transition_levels": [{"charges": "+1/0", "above_valence_band_eV": 0.24, "below_conduction_band_eV": 0.59}, {"charges": "0/-1", "above_valence_band_eV": 0.46, "below_conduction_band_eV": 0.37}, {"charges": "-1/-3", "above_valence_band_eV": null, "below_conduction_band_eV": null}]}, "ground_state": {"method": "r²SCAN", "program": "our DFT code", "energy_above_hull_meV_per_atom": 0, "magnetic_order": "none"}, "notes_on_the_results": {"notes": ["Charges from +1 to −3 were calculated, in a supercell of 60 atoms whose images lie 9.6 Å apart. There, at one mean-value k-point, away from Γ, VASP relaxed 24 defect structures with PBEsol, and then, with r²SCAN, the best at each charge that the defect held. A relaxation stops, often at its first step in the second functional, once it is predicted to gain under 4 meV more in the first or 8 meV in the second, and that gain is counted. One that runs out of steps may have up to 50 meV left. The size correction (after Kumagai and Oba) uses a static permittivity of 16.7 to 18.6 by axis. Of three sites it is on the one that is lowest at a charge of +1, by 0.03 and 0.15 eV in PBEsol. Its other charges were started only there, and on another site its levels may differ. Of the four sites that As has, only three were calculated.", "VASP then ran HSE06 on four of the defect's structures and on the perfect cell, with the atoms held. Those are the states that were stable in r²SCAN or might become so, and the hybrid hasn't tested any other charge. The valence-band top is the perfect cell's highest level, moved by HSE06's own step from its k-point to the true top, and the gap of 0.8 eV is HSE06's by our DFT code. The step from the perfect cell's highest filled level to the valence-band top is 0.58 eV, by two HSE06 runs in our DFT code on r²SCAN's structures: the perfect supercell at its one k-point, and the crystal's own cell on a k-mesh. Having only one k-point shifts that level, usually downwards through the exact exchange, and counting the step from it cancels that error.", "As the Fermi level rises through the gap, the defect's charge seems to go from +1 to 0, then −1, then −3. (+1/0) lies 0.24 eV above the valence-band top and 0.59 eV below the conduction-band bottom. (0/−1) lies 0.46 eV above the valence-band top and 0.37 eV below the conduction-band bottom. (−1/−3) isn't settled: at a charge of −2, its hole might trap itself in so polar a crystal, and no distortion that would trap it was calculated. Whatever that state's energy, the charges −1 and −3 cross 0.54 eV above the valence-band top and 0.29 eV below the conduction-band bottom. The charge of −1 may not be stable at all, since the state at a charge of −2 may lie lower.", "Counting from the valence-band top, the study from r²SCAN's energies, in the same gap, has (+1/0) at 0.17 eV; (0/−1) at 0.41 eV; (−1/−3) unsettled at 0.48 eV.", "At a charge of +1, it has 1 Ga at 1.97 Å, where As had 3 Ga at 2.55 Å (of which 2 Ga are now 3.65 Å away), and lies 0.9 Å off the site, and one Sr atom has moved 1.1 Å towards the defect's site. At a charge of 0, with one unpaired electron and 41% of the atoms' spin on two Ga, it has 1 Ga at 1.96 Å, where As had 3 Ga at 2.55 Å (of which 2 Ga are now 3.56 to 3.62 Å away), and lies 1.0 Å off the site, and one Sr atom has moved 1.2 Å towards the defect's site. At a charge of −1, it has 1 Ga at 1.94 Å, where As had 3 Ga at 2.55 Å (of which 2 Ga are now 3.41 to 3.57 Å away), and lies 1.2 Å off the site, and one Sr atom has moved 1.3 Å towards the defect's site. At a charge of −3, it has 1 Ga at 1.95 Å and 2 Sr at 2.35 Å, where As had 3 Ga at 2.55 Å (of which 2 Ga are now 3.53 Å away), and lies 1.3 Å off the site, and one Ga atom has moved 2.1 Å towards the defect's site.", "The charge 0 is stable by only 0.11 eV, which is within this method's error, so it may not be stable at all.", "The remaining notes are on the crystal's structure and ground state.", "At its size, the gap in r²SCAN is typically 20 to 40% too narrow, by our tests, and can be under half the real one."]}, "run_times": {"this_property": ["Our DFT code, r²SCAN single point (20 atoms, 24 k-points): 19 s on 4 vCPUs (Intel Xeon 6975P-C).", "Our DFT code, HSE06 single point with band energies (20 atoms, 36 k-points, bands at 2 k-points): 31 min on 32 vCPUs (AMD EPYC).", "Our DFT code, r²SCAN single point with band energies (20 atoms, 48 k-points, bands at 4 k-points): 12 s on 16 vCPUs (AMD EPYC).", "Our DFT code, r²SCAN DFPT Γ-point phonons, permittivity and Born charges with their ground state (20 atoms, 84 k-points, further k-points of its own for the field's response): 9.8 min on 16 vCPUs (AMD EPYC).", "pydefect, finite-size charge corrections, 28 runs: 2 to 3 s each on 4 vCPUs, summing to 57 s.", "Our DFT code, HSE06 single point of the perfect supercell for the step to the valence-band top (60 atoms, 1 k-point): 13 s on 16 vCPUs (Intel Xeon).", "Our DFT code, HSE06 single point with band edges for the step to the valence-band top (20 atoms, 36 k-points): 22 s on 16 vCPUs (Intel Xeon).", "Its runs, timed or not, include those on the perfect crystal, and the semilocal search for the defect's structures."]}}